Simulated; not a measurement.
{"formula": "Sn2Sb2Te4S", "space_group": "P-3m1", "property": "band gap under pressure", "method": {"name": "r²SCAN+rVV10, from cells of slightly less and more volume with the shape and atoms relaxed, at 0 K", "program": "dft", "known_error": "In our tests of r²SCAN on nine mostly stiff crystals without moments, the gap's dE/d ln V was on average 1.0 eV from the measured one and its dE/dP 7 meV per GPa, though a soft crystal's error per GPa can be many times that."}, "notes": ["Its molecules, chains or layers are only weakly bound to one another, so the modulus, and any slope per GPa, is rough.", "The remaining notes are on the crystal's structure and ground state.", "Without spin–orbit coupling, a narrow gap in r²SCAN+rVV10 of a compound of Sb, Te, Hg or Tl can be too wide as well as too narrow.", "With spin–orbit coupling a gap in r²SCAN+rVV10 is usually too narrow, so it needn't be nearer the real one than the gap without."], "caution": "Some of these results are doubtful; see the notes after them.", "values": {"gap_slope_with_pressure_meV_per_GPa": -134, "gap_slope_with_log_volume_eV": 4.63, "least_direct_gap_slope_with_log_volume_eV": 4.63, "hydrostatic_bulk_modulus_GPa": 34.5}, "structure": {"cell": {"a": 4.288, "c": 17.281}, "sites": [["Sn", "2d", "1/3", "2/3", 0.0904], ["Sb", "2c", 0, 0, 0.3161], ["Te", "2d", "1/3", "2/3", 0.4135], ["Te", "2d", "1/3", "2/3", 0.7998], ["S", "1a", 0, 0, 0]], "relaxed_in": "r²SCAN+rVV10", "starting_structure": "a calculated one, made by putting other elements into a structure from the Materials Project or the Crystallography Open Database and relaxing it with the learned potential PET-OMat"}, "ground_state": {"method": "r²SCAN+rVV10", "program": "dft", "energy_above_hull_meV_per_atom": 29, "band_gap_eV": 0.21, "band_gap_with_spin_orbit_eV": 0.0, "magnetic_order": "none"}, "notes_on_the_results": {"notes": ["With 1% less and more volume (steps of 0.01 in ln V), and the shape and atoms relaxed, the pressure changes by +0.36 and −0.33 GPa, which is a bulk modulus of 34.5 GPa. Each 1% of volume changes a by 0.20% and c by 0.59%.", "The r²SCAN+rVV10 gap changes by −46 meV when squeezed and by +47 meV when stretched, so dE/d ln V is 4.63 eV and dE/dP is −134.3 meV per GPa.", "The gap stays direct, so the least direct gap has nearly the same slope.", "Spin–orbit coupling closes the gap in r²SCAN+rVV10, so these values, which leave it out, may be far off."]}, "run_times": {"this_property": ["r²SCAN+rVV10 relaxation in a fixed cell, 7 runs (9 atoms, 225 k-points): from 7 s (1 step) to 26 s (5 steps) on 16 vCPUs (AMD EPYC), summing to 1.7 min.", "r²SCAN+rVV10 single point with band energies, 3 runs (9 atoms): from 11 s (98 k-points, bands at 95 k-points) to 13 s (98 k-points, bands at 71 k-points) on 16 vCPUs (AMD EPYC), summing to 36 s.", "Together these used 37 vCPU-minutes."]}}